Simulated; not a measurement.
{"formula": "Rh5Be7", "space_group": "Immm", "property": "optical response and colour of a metal", "method": {"name": "r²SCAN", "program": "dft", "known_error": "In our tests on 21 metals, its reflectance near 633 nm missed the measured one by 4 percentage points in the median, but by 19 to 28 in copper, TiN and AuAl₂, and in an earlier test by 38 in VN."}, "notes": ["The spectrum is that of independent particles, without local fields or spin–orbit coupling. The free electrons' damping isn't calculated, but taken as 0.1 eV. The transitions between bands are smeared by 0.1 eV, and their lifetimes, which would smooth peaks and dips, are left out.", "A reflectance is a flat surface's at normal incidence, and the colour is that of its mirror reflection in daylight. They and ε are means over polarisations. The film is free-standing and has that mean ε, and the sunlight is AM1.5G. The sphere is far smaller than the wavelength, and a value for a range is a mean over photon energy.", "The lowest plasmon is taken as the first energy at which ε₁ rises through zero with an ε₂ under 2, or under 5 if that zero is sharp. The strongest peak of energy loss can lie far higher. Over 8 eV ε₁ often grazes zero, so the plasmon can be many eV wide, and another zero could have counted. Its energy hasn't been tested against measurement."], "values": {"unscreened_plasma_energy_of_free_electrons_eV": 5.26, "least_unscreened_plasma_energy_over_polarisations_eV": 4.68, "polarisation_of_plasmon_and_onset": "along a", "lowest_plasmon_eV": 23.5, "interband_onset_eV": null, "reflectance_percent": {"450 nm": 51, "550 nm": 52, "633 nm": 51, "650 nm": 51}, "permittivity_at_633_nm": {"ε1": 1.8, "ε2": 19}, "interband_ε2": {"0.5 eV": 52, "0.75 eV": 35, "1 eV": 24, "1.25 eV": 20, "1.5 eV": 18, "2 eV": 19, "3 eV": 15, "5 eV": 6.2}, "colour_CIELAB": {"L*": 77, "a*": -1, "b*": 0, "C*": 1}, "sunlight_absorbed_by_an_opaque_piece_percent": 41, "daylight_through_a_10_nm_film_percent": 24, "width_of_hyperbolic_range_eV": 0.0, "absorption_of_a_small_sphere_in_water_um2_per_um3": {"400 to 700 nm": 15, "700 to 1350 nm": 6.6}, "mean_interband_ε2_from_800_to_2500_nm": 28}, "structure": {"cell": {"a": 3.832, "b": 5.599, "c": 11.43}, "sites": [["Rh", "2a", 0, 0, 0], ["Rh", "4i", 0, 0, 0.3571], ["Rh", "4j", 0.5, 0, 0.1726], ["Be", "2d", 0.5, 0, 0.5], ["Be", "4h", 0, 0.2802, 0.5], ["Be", "8l", 0, 0.2382, 0.1723]], "relaxed_in": "r²SCAN", "starting_structure": "a guess, made by putting other elements into another crystal's structure, and relaxing or resizing it with learned potentials"}, "ground_state": {"method": "r²SCAN", "program": "dft", "energy_above_hull_meV_per_atom": 1, "magnetic_order": "none"}, "notes_on_the_results": {"notes": ["The free electrons' plasma energy is 5.26 eV (6.1 along a, 4.9 along b and 4.7 along c). The plasmon is given for light polarised along a, where the crystal conducts best. That polarisation's ε₁ first rises through zero at 1.95 eV, but with an ε₂ of 15 that is too damped to count as a plasmon. The lowest zero that is sharp, or has little loss, is the plasmon at 23.50 eV.", "For light polarised along a, the ε₂ of the transitions between bands is already over 1 at 0.3 eV, the lowest energy that is looked at, so no onset is given. A clear window, in which it stays under 1 just above the plasmon, is looked for only where the plasmon lies under 5 eV.", "At 633 nm, depending on the polarisation, it reflects 49% along a, 54% along b and 50% along c, a contrast of 5 points.", "The absorption of a small sphere of it in water has no strong, clear peak between 0.5 and 5 eV, but rises to 70 μm² per μm³ by 5 eV. The sphere's plasmon needs ε₁ near −3.5 and a small ε₂.", "From 6.50 eV to 7.38 eV, ε₁ is negative for one polarisation and positive for another, and that is the widest of several such stretches. But to count as hyperbolic it has to be larger in size than ε₂ in both, and no such range is 0.05 eV wide. Within that stretch it comes nearest at 7.21 eV, where ε is 0.44 + 4.6i along a, −0.44 + 4.5i along b and 0.15 + 4.7i along c."]}, "run_times": {"this_property": ["r²SCAN single point with independent-particle optics (12 atoms, 480 k-points, 240-point k-mesh for the optics, 118 bands, k·p interpolation between the k-points): 2.2 min on 4 vCPUs (Intel Xeon)."]}}